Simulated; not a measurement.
{"formula": "Yb5Ni4Sn10", "space_group": "P4/mbm", "property": "electric field gradients and quadrupole couplings", "method": {"name": "r²SCAN", "program": "our DFT code", "known_error": "In our tests on 74 crystals, 83 quadrupole couplings of various elements lay typically 10% from the measured ones, and within 25% four times in five, though small ones can be far off."}, "notes": ["The gradients are for atoms at rest. Vzz is the tensor's principal value of largest size. A coupling is the size of eQVzz/h, for the isotope's tabulated quadrupole moment Q (Stone, IAEA, INDC(NDS)-0833, 2021). A site's number counts its element's sites in the structure's order.", "Spin–orbit coupling is left out, which can move the gradients at and beside Yb and Sn. In our tests it moved some heavy elements' by next to nothing, and Bi's in Bi₂Se₃ by over half.", "The gradient at Ni is less sure than the known error says. In our repeats of gradients over 0.3 × 10²¹ V/m² that passed our other checks, our DFT code's and VASP's sizes differed by over a quarter at 17 of 48 sites of Ni and 12 of 44 of Ir, against 4% of all others.", "The remaining notes are on the crystal's structure and ground state.", "r²SCAN binds trivalent Yb too weakly, by about 0.6 eV for each Yb atom beyond its usual error, and divalent YbCl₂ by 0.4, in our tests against measurement. It also puts Yb's filled 4f levels too high, which narrows the gap of a compound of divalent Yb or closes it."], "caution": "Some of these results are doubtful; see the notes after them.", "structure": {"cell": {"a": 13.752, "c": 4.485}, "sites": [["Yb", "2a", 0, 0, 0], ["Yb", "4h", 0.1061, 0.6061, 0.5], ["Yb", "4h", 0.3199, 0.8199, 0.5], ["Ni", "8i", 0.0333, 0.2439, 0], ["Sn", "4g", 0.4275, 0.9275, 0], ["Sn", "8i", 0.1493, 0.7995, 0], ["Sn", "8j", 0.0093, 0.1656, 0.5]], "relaxed_in": "r²SCAN", "starting_structure": "a calculated one from the Materials Project"}, "values": {"sites": {"Yb1": {"Vzz_1e21_V_per_m2": null}, "Yb2": {"Vzz_1e21_V_per_m2": null}, "Yb3": {"Vzz_1e21_V_per_m2": null}, "Ni": {"Vzz_1e21_V_per_m2": -2.89, "asymmetry": 0.25, "Vzz_axis": "at right angles to c (towards a neighbouring Sn)", "isotope": "61Ni", "quadrupole_coupling_size_MHz": 11.3, "highest_NQR_line_MHz": 5.73}, "Sn1": {"Vzz_1e21_V_per_m2": 7.94, "asymmetry": 0.44}, "Sn2": {"Vzz_1e21_V_per_m2": -13.6, "asymmetry": 0.48}, "Sn3": {"Vzz_1e21_V_per_m2": 25.4, "asymmetry": 0.09}}}, "ground_state": {"method": "r²SCAN", "program": "our DFT code", "energy_above_hull_meV_per_atom": 0, "magnetic_order": "none"}, "notes_on_the_results": {"notes": ["In 10²¹ V/m², Vzz comes out as +5.38 (asymmetry 0.00) at Yb1, +1.18 (asymmetry 0.24) at Yb2 and +4.08 (asymmetry 0.03) at Yb3. That isn't given as a value, since the f shell may be partly filled, and this calculation can't be relied on for which of its orbitals are filled.", "By Löwdin's projections, Ni's d orbitals hold 8.93 electrons, and dxy + dx²−y² − (dxz + dyz)/2 − dz² is −0.07, with z along the axis of Vzz. These counts move charge from anions to cations, so they compare only between sites with like neighbours, and to about 0.03 electron. A positive imbalance makes Vzz more positive, but uneven p orbitals, which aren't counted, often outweigh it.", "At Sn1, Sn2 and Sn3, a coarser mesh of k-points may change the gradient by up to a quarter, or by 0.04 × 10²¹ V/m² where it is small.", "The remaining notes are on the crystal's structure and ground state.", "Spin–orbit coupling takes the ground state's density of states at the Fermi level from 0.74 to 2.04 per eV per atom. So large a change may come from a sharp peak, and is then unreliable."]}, "run_times": {"this_property": ["Our DFT code, r²SCAN single point with electric field gradients, 2 runs (38 atoms): 1.9 min (81 k-points) and 3.2 min (126 k-points) on 16 vCPUs (Intel Xeon).", "Our DFT code, r²SCAN single point (38 atoms, 108 k-points): 3.4 min on 16 vCPUs (Intel Xeon).", "Together these used 2.2 vCPU-hours."]}}